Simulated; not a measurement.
{"formula": "V5In", "space_group": "Cmmm", "property": "magnetic ordering temperature, exchange couplings and magnons", "method": {"name": "r²SCAN linear response, with a classical Monte Carlo", "program": "The DFT code and UppASD 6.0.2"}, "notes": ["The spins are turned slightly, with all the electrons free to relax, and the energy is mapped on E = −Σ J e·e over pairs of unit vectors, so a positive J favours parallel spins.", "The response is on a k-mesh of 576 points, with 132 empty bands and a smearing of 0.1 eV.", "The Curie–Weiss temperature is much rougher than an ordering temperature, and can have the wrong sign where couplings compete.", "A coupling's neighbours are the number of such pairs that an atom of its first site has, on average.", "An element's sites are numbered as they come in the structure.", "The remaining notes are on the crystal's structure and ground state.", "r²SCAN can give a metal moments that are too large, or that the real one lacks, and can choose the wrong order.", "r²SCAN's large moments on V made several metals' volumes over 5% too large in our tests."], "caution": "Some of these results are doubtful; see the notes after them.", "structure": {"cell": {"a": 4.463, "b": 12.791, "c": 3.134}, "sites": [["V", "2a", 0, 0, 0], ["V", "4i", 0, 0.3163, 0], ["V", "4j", 0, 0.1645, 0.5], ["In", "2c", 0.5, 0, 0.5]], "relaxed_in": "r²SCAN", "starting_structure": "a calculated one from the Alexandria database"}, "values": {"neel_temperature_K": 865, "mean_field_temperature_K": 1120, "curie_weiss_temperature_K": -350, "model_keeps_the_order": true, "magnon_bandwidth_meV": 530, "fastest_magnon_speed_km_per_s": 110, "slowest_magnon_speed_km_per_s": 78, "mean_spins_within_spheres_μB": {"V1": 1.66, "V2": 1.31}, "chief_couplings": [{"pair": "V2–V2", "distance_Å": 2.8, "neighbours": 2, "spins": "opposed", "J_meV": -50.6}, {"pair": "V2–V2", "distance_Å": 3.13, "neighbours": 2, "spins": "opposed", "J_meV": -8.4}, {"pair": "V2–V2", "distance_Å": 4.2, "neighbours": 4, "spins": "parallel", "J_meV": 11.9}, {"pair": "V1–V1", "distance_Å": 3.13, "neighbours": 2, "spins": "opposed", "J_meV": -10.4}, {"pair": "V1–V1", "distance_Å": 6.27, "neighbours": 2, "spins": "parallel", "J_meV": -16.4}, {"pair": "V1–V2", "distance_Å": 3.24, "neighbours": 4, "spins": "opposed", "J_meV": -9.6}, {"pair": "V1–V2", "distance_Å": 4.05, "neighbours": 2, "spins": "parallel", "J_meV": 43.8}, {"pair": "V1–V2", "distance_Å": 4.51, "neighbours": 8, "spins": "parallel", "J_meV": 12.7}, {"pair": "V1–V2", "distance_Å": 5.12, "neighbours": 4, "spins": "opposed", "J_meV": -11.2}]}, "ground_state": {"method": "r²SCAN", "program": "dft", "energy_above_hull_meV_per_atom": 17, "magnetic_order": "antiferromagnetic"}, "notes_on_the_results": {"notes": ["In this calculation it is a metal.", "All of one atom's couplings add up to: V1 +286, V2 +290 meV. In such a sum each counts as positive where it favours this order. The model fades them out between 7 and 14 Å, and each sum is of the faded ones, though the chief couplings are given whole. In the model, parallel spins lie 192 meV per spin above this order, with the structure held.", "In the model this order is stable against every small turn, so no spiral, canting or other order lies lower.", "The magnons are from linear spin-wave theory without anisotropy. The higher magnons would be broadened by the electrons' spin flips."]}, "run_times": {"this_property": ["r²SCAN single point (12 atoms, 96 k-points, spin-polarised, light settings): 13 s on 4 vCPUs (AMD EPYC).", "r²SCAN single point with exchange couplings (12 atoms, 576 k-points, spin-polarised): 78 min on 16 vCPUs (AMD EPYC).", "UppASD, classical Heisenberg Monte Carlo temperature scan with the model's ground state and spin waves (6 spins and 1,192 couplings per cell, supercells of some thousands of spins): 45 s on 16 vCPUs (AMD EPYC).", "Together these used 21 vCPU-hours."]}}